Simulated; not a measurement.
{"property": "how strain changes a hop's barrier", "host": "α-Al2O3", "formula": "Al2O3", "defect": "an interstitial Ru", "symbol": "Ru_i", "method": "Plane-wave PAW DFT, in a supercell of 190 sites with one k-point away from Γ, Gaussian smearing of 0.01 eV and no symmetry, at 0 K and without vibrations, dispersion or spin–orbit coupling. The starts are the lowest form and the highest saddle of the lowest path for long-range travel that a search with elastic bands had found in r²SCAN, without strain and with an older build. r²SCAN relaxed the atoms to 0.005 eV/Å without strain, and to 0.01 at each strain of the series. The saddle, to twice those forces, came from a minimum-mode search that tested its curvature and order once but not its ends, and was mostly followed by relaxations across that mode and our own Newton steps along it. HSE06 and PBEsol each moved the atoms again, without strain. Each method has its own lattice and elastic constants, and its cutoff's middle is 570 eV in r²SCAN, 510 eV in HSE06 and 510 eV in PBEsol. Each relaxed cell was searched for lower electronic states. A strained one starts from the unstrained structure and magnetic order, so another form may come lower under strain. Dipoles come from the stress less the perfect supercell's, averaged over the defect's own symmetry. Charged formation energies have Kumagai and Oba's correction, with r²SCAN's static permittivity and its slope in the strain. Their dipoles take the band edge's own slope, in place of the program's estimated offset. A barrier is a plain difference of energies.", "known_error": "This kind missed its check against measurements. The main methods missed five measured migration volumes, all small, by 93% of their mean size on average. Only one was in a host with a gap, germanium, where r²SCAN has the right sign but over twice the size. No saddle's anisotropy was checked. A migration volume can depend on the supercell's size, mostly in oxides and Ge. In r²SCAN a larger supercell changed 13 of 77 migration volumes by over 10% and 0.5 Å³, with a median of 19% among those. Ten of them were among the 32 in oxides, and two among the five in Ge.", "definitions": "Strain and stress are positive in tension. The conventional cell's a lies along x and its b in the plane of x and y, and tensors are listed as xx, yy, zz, yz, xz and xy. The elastic dipole is minus the formation energy's slope in the strain, with the atoms' chemical potentials fixed. The relaxation volume is that energy's slope in the pressure, where 1 Å³ is 6.24 meV/GPa. It's the crystal's change of volume at a fixed number of sites. An atom's listed neighbours are only its nearest, and may leave out bonds that are over about a tenth longer. A charged defect's values depend on where its electrons go, and have the Fermi level tied to the valence band's top unless they name the conduction band. Where a strain splits either edge, dipoles and slopes take its mean. The barrier is the saddle's energy over the lowest form's, which needn't lie beside it, and leaves out the defect's formation. The migration dipole is the saddle's less the mean over the lowest form's orientations, and a positive migration volume means that pressure raises the barrier. Under biaxial strain the crystal is a film on the named plane with a free face, and under uniaxial stress a bar along the named direction with free sides, both by linear elasticity. Slopes are for the printed orientation under each equivalent plane or direction. The series takes at each sign the one that lowers the energy most, as if the defect could turn, and does so for the form and the saddle separately, so it gives the easiest copy of this hop, which needn't be enough for long-range travel. The barrier's slopes hold only while a strain splits the lowest form's orientations by less than kT.", "notes": ["This charge needn't be the stable one at a given Fermi level.", "Without strain, one such path runs only along one line, or any equivalent one, and the search found none as low that spreads further.", "In r²SCAN the search for lower electronic states lowered the saddle by 0.35 eV, and the values are for that lower state.", "The series has no value for the saddle at any strain, since its run didn't finish."], "host_crystal": {"space_group": "R-3c", "a_b_c_Å": {"r²SCAN": [4.759, 4.759, 12.996], "HSE06": [4.753, 4.753, 12.98], "PBEsol": [4.774, 4.774, 13.014]}, "volume_per_atom_Å3": {"r²SCAN": 8.5, "HSE06": 8.46, "PBEsol": 8.56}, "bulk_modulus_GPa": {"r²SCAN": 255, "HSE06": 258, "PBEsol": 242}, "elastic_constants_in_r²SCAN_GPa": {"C11": 499, "C12": 162, "C13": 119, "C14": 22, "C24": -22, "C33": 503, "C44": 150, "C56": 22, "C66": 168}, "band_gap_eV": {"r²SCAN": 7.15, "HSE06": 8.17, "PBEsol": 6.04}, "gap_under_pressure_meV_per_GPa": {"r²SCAN": 49.6, "HSE06": 51.3, "PBEsol": 49.4}}, "lowest_form": {"charge": 2, "net_spin_μB": 0, "structure_in_r²SCAN": {"point_group_within_0.1_Å": "-3", "in_words": "One Ru lies between the sites, with 6 O at 2.05 Å, 2 Al at 2.27 Å and 6 Al at 2.86 Å. The host's other largest moves are Al by 0.34 Å and Al by 0.34 Å.", "nearest_atoms_Å": ["Ru 0.00 0.00 0.00", "O -0.91 1.46 1.11", "O 0.80 1.52 -1.11", "O -1.72 -0.06 -1.11", "O -0.80 -1.52 1.11", "O 1.72 0.06 1.11", "O 0.91 -1.46 -1.11", "Al 0.00 0.00 2.27", "Al 0.00 0.00 -2.27", "Al 0.02 2.85 0.24", "Al 2.48 1.40 -0.24", "Al -2.45 1.45 -0.24", "Al 2.45 -1.44 0.24", "Al -2.48 -1.40 0.24", "Al -0.02 -2.85 -0.24"]}, "Bader_charges_and_volumes_in_r²SCAN": "Ru +0.78 e and 11.3 Å³; the perfect host's Al +2.60 e and 3.1 Å³; the perfect host's O -1.73 e and 12.1 Å³", "elastic_dipole_eV": {"r²SCAN": [17.2, 17.2, 40.8, 0.0, 0.0, 0.0], "HSE06": [16.2, 16.2, 40.4, 0.0, 0.0, 0.0], "PBEsol": [15.7, 15.7, 39.2, 0.0, 0.0, 0.0]}, "relaxation_volume_Å3": {"r²SCAN": 16.0, "HSE06": 15.5, "PBEsol": 16.0}, "relaxation_volume_with_the_Fermi_level_at_the_conduction_band_Å3": {"r²SCAN": 31.9, "HSE06": 31.9, "PBEsol": 31.8}}, "saddle": {"charge": 2, "net_spin_μB": 0, "structure_in_r²SCAN": {"point_group_within_0.1_Å": "1", "in_words": "One Ru lies between the sites, with 3 O at 1.91 to 2.05 Å. One Al lies between the sites, with 6 O at 1.79 to 1.92 Å and 2 Al at 2.30 to 2.33 Å. A site of Al, which in the perfect crystal has 6 neighbours at a mean 1.91 Å, is empty, with 6 O at 2.03 to 2.25 Å from its middle. The host's other largest moves are O by 0.44 Å, Al by 0.40 Å, Al by 0.39 Å and O by 0.33 Å.", "nearest_atoms_Å": ["Al 1.66 0.92 -0.52", "Ru -0.92 -0.47 0.76", "O 0.30 1.16 0.63", "O 0.94 -0.34 -1.64", "O 2.40 -0.39 0.57", "O 3.20 0.90 -1.56", "O 0.94 2.29 -1.56", "O -2.82 -0.54 0.57", "O 2.52 2.26 0.56", "O 0.41 -1.97 0.62", "O -1.47 -1.74 -1.63", "O -1.47 0.89 -1.66", "Al 1.66 0.92 -2.81", "Al 1.71 0.96 1.81"]}, "Bader_charges_and_volumes_in_r²SCAN": "Ru +1.09 e and 12.9 Å³; Al +2.58 e and 2.8 Å³", "elastic_dipole_eV": {"r²SCAN": [31.4, 20.4, 52.3, -1.0, 0.2, 0.3], "HSE06": [31.0, 19.6, 51.8, -1.1, 0.4, 0.1], "PBEsol": [29.3, 17.1, 49.4, -1.7, 0.3, 2.0]}, "relaxation_volume_Å3": {"r²SCAN": 22.1, "HSE06": 21.6, "PBEsol": 21.6}, "relaxation_volume_with_the_Fermi_level_at_the_conduction_band_Å3": {"r²SCAN": 38.0, "HSE06": 38.1, "PBEsol": 37.4}}, "hop": {"largest_moves_between_its_ends": "Ru by (0.0, 0.0, -1.9) Å", "barrier_eV": {"r²SCAN": 4.32, "HSE06": 4.45, "PBEsol": 4.68}, "migration_dipole_eV": {"r²SCAN": [14.4, 3.3, 11.5, -1.0, 0.2, 0.3], "HSE06": [14.9, 3.4, 11.5, -1.1, 0.4, 0.1], "PBEsol": [13.7, 1.5, 10.3, -1.7, 0.3, 2.0]}, "migration_volume_Å3": {"r²SCAN": 6.1, "HSE06": 6.2, "PBEsol": 5.7}, "slopes_of_the_barrier": {"meV_per_%_of_biaxial_strain": {"(0 0 1)": {"r²SCAN": -122, "HSE06": -128, "PBEsol": -100}}, "meV_per_%_of_strain_under_uniaxial_stress": {"[1 0 0]": {"r²SCAN": -117, "HSE06": -121, "PBEsol": -117}, "[0 1 0]": {"r²SCAN": -3, "HSE06": -6, "PBEsol": 28}, "[1 1 0]": {"r²SCAN": -9, "HSE06": -7, "PBEsol": -16}}}, "classical_rates_with_an_assumed_prefactor_of_1e13_per_s": {"at_400_°C": {"log10_of_hops_per_s": {"r²SCAN": -19.4, "HSE06": -20.3, "PBEsol": -22.0}, "factor_at_1_GPa_of_pressure": {"r²SCAN": 0.52, "HSE06": 0.51, "PBEsol": 0.54}, "range_of_the_methods_in_decades": 2.6}, "at_1000_°C": {"log10_of_hops_per_s": {"r²SCAN": -4.1, "HSE06": -4.6, "PBEsol": -5.5}, "factor_at_1_GPa_of_pressure": {"r²SCAN": 0.71, "HSE06": 0.7, "PBEsol": 0.72}, "range_of_the_methods_in_decades": 1.4}}}, "agreement_of_the_methods": "Each of the defect's volumes and slopes has 3 methods. Of the 9 that aren't close to zero, they differ on the sign of 1 (the uniaxial slope for the barrier on [0 1 0]), and their range is a median 4% of the largest size.", "series_in_r²SCAN": {"hydrostatic_pressure": {"volume_change_%": [-1.5, 0.0, 1.5], "pressure_GPa": [3.96, 0.0, -3.71], "lowest_form": {"mean_distance_from_Ru_to_its_6_nearest_O_Å": [2.04, 2.046, 2.053]}, "saddle": {"mean_distance_from_Ru_to_its_3_nearest_O_Å": [null, 1.987, null]}, "barrier_eV": [null, 4.322, null]}, "biaxial_strain_on_(0 0 1)": {"strain_%": [-2.0, -1.0, 0.0, 1.0, 2.0], "stress_GPa": [-12.97, -6.27, 0.0, 5.85, 11.31], "volume_change_per_unit_strain": 1.53, "lowest_form": {"mean_distance_from_Ru_to_its_6_nearest_O_Å": [2.032, 2.039, 2.046, 2.054, 2.062]}, "saddle": {"mean_distance_from_Ru_to_its_3_nearest_O_Å": [null, null, 1.987, null, null]}, "barrier_eV": [null, null, 4.322, null, null]}, "uniaxial_stress_along_[1 0 0]_unless_another_is_named": {"strain_%": [-1.0, 0.0, 1.0], "stress_GPa": [-4.31, 0.0, 4.23], "volume_change_per_unit_strain": 0.54, "lowest_form": {"mean_distance_from_Ru_to_its_6_nearest_O_Å": [2.044, 2.046, 2.049]}, "saddle": {"mean_distance_from_Ru_to_its_3_nearest_O_Å": [null, 1.987, null]}, "barrier_eV": [null, 4.322, null]}}, "run_times": ["r²SCAN relaxation and search for lower states of the perfect supercell, in the DFT code (190 atoms): 118 s on 8 vCPUs (AMD EPYC).", "r²SCAN relaxation and search for lower states, in the DFT code (191 atoms): 267 s on 8 vCPUs (AMD EPYC).", "r²SCAN relaxations and searches for lower states under strain of the perfect supercell, in the DFT code, 4 runs (190 atoms): 194 to 291 s each on 8 vCPUs (AMD EPYC).", "r²SCAN relaxations and searches for lower states under strain, in the DFT code (191 atoms): 1,800 s on 8 vCPUs (AMD EPYC).", "r²SCAN saddle search and search for lower states, in the DFT code (191 atoms): 3,938 s on 8 vCPUs (AMD EPYC).", "r²SCAN saddle searches and searches for lower states under strain, in the DFT code (191 atoms): 1,800 s on 8 vCPUs (AMD EPYC).", "HSE06 relaxation and search for lower states of the perfect supercell, in the DFT code (190 atoms): 35 s on one H200.", "HSE06 relaxation and search for lower states, in the DFT code (191 atoms): 36 s on one H100.", "HSE06 saddle search and search for lower states, in the DFT code (191 atoms): 390 s on one H100.", "PBEsol relaxation and search for lower states of the perfect supercell, in the DFT code (190 atoms): 55 s on 8 vCPUs (AMD EPYC).", "PBEsol relaxation and search for lower states, in the DFT code (191 atoms): 107 s on 8 vCPUs (AMD EPYC).", "PBEsol saddle search and search for lower states, in the DFT code (191 atoms): 1,614 s on 8 vCPUs (AMD EPYC)."]}